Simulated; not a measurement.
{"stack_from_the_bottom_up": "Rh(111) | about 12 B atoms per nm² | Rh(111)", "subject": "The electrical resistance and the adhesion of a join that holds foreign atoms, such as an etch, a precursor or the air leaves, as at the floor of a via in a chip's wiring.", "series": ["Conductors on both sides of about 12 B atoms per nm² (what changes is the conductor)", "B between two crystals of Rh(111) (what changes is its amount)", "About 12 foreign atoms per nm² between two crystals of Rh(111) (what changes is their element)"], "method": {"structure": "Plane-wave PAW r²SCAN in our DFT code, at 0 K, with a smooth cutoff centred on 450 eV and no spin–orbit coupling. The slab has 97 atoms and 56 Å², with vacuum beyond it and a dipole correction. Its crystals share one plane lattice, at which each bulk was relaxed along the normal. Each lead's outer planes keep that bulk's spacing, and the upper ones move as one block. The rest was relaxed with 16 k-points in the plane and 0.2 eV of Gaussian smearing, without spin.", "search": "The learned potentials PET-MAD-XS and PET-MAD proposed forms, in 855 relaxations and short anneals. Those varied each crystal's translation and twin, the foreign atoms' places, and the number of each lead's atoms at its face (by whole formula units), which come from or go to its bulk. 4 of 4 independent searches ended within 0.01 J/m² of PET-MAD's lowest. r²SCAN relaxed 14 forms, and the lowest that kept both leads' crystals whole is given. The faces, their orientation and the repeat were chosen, and the foreign atoms were kept at the join and from forming a gas's molecules, so their loss wasn't tried.", "resistance": "Landauer transmission at zero bias between two semi-infinite perfect crystals, from plane-wave PAW DFT in our DFT code, in r²SCAN, PBEsol and LAK (the meta-GGA of Lebeda, Aschebrock and Kümmel), all on one structure. The junction's potential comes from a slab of 187 atoms, with about 15 Å or more of each crystal, k-points that span 38 Å or more, a Gaussian smearing of 0.1 eV and no search for lower electronic states. Each crystal's potential comes from a bulk run of its own. The plane waves fade out smoothly around 450 eV in r²SCAN, 360 eV in PBEsol and 570 eV in LAK. The conductance per area, G, is averaged over the electrons' energies at 300 K, with the atoms at rest, and is summed over 57 inequivalent k-points in r²SCAN, on a fixed mesh of 14×14. With G₁ and G₂ the perfect crystals' ballistic conductances, the specific resistance is 1/G − (1/G₁ + 1/G₂)/2, a formula that takes the arriving electrons' directions to be randomised. 1 fΩ m² is 10⁻¹⁵ Ω m².", "adhesion": "The work of separation is the least that was found for a cut at the join, with the foreign atoms free to take any place on either face, so a fast crack may need more. The leads' atoms only relax after each such move, though that can rebuild a face. None comes from or goes to the bulk on parting, so the faces keep any vacancies of the join. The potentials relaxed 697 partings, and r²SCAN their best 4. Those came from two independent searches, whose works agreed within 0.01 J/m². They tried other places for the foreign atoms only in cuts that ran among them or within about a plane of the nearest, though then from any depth, and only relaxed the other cuts. Since that had left out the weakest of their cuts, two more searches tried other places there too, in 630 partings. r²SCAN relaxed 4 of those, and none was over 0.01 J/m² lower. Each half keeps the stack's plane lattice, and was shaken and relaxed by r²SCAN, with no other search for reconstructions. The energies are single points with 28 k-points and 0.15 eV of smearing, extrapolated to none, each with a search for lower electronic states, which tries other magnetic orders in r²SCAN only. PBEsol and RPBE use r²SCAN's structures, scaled evenly to their own mean volume of the two leads."}, "checks_and_errors": {"resistance": "This method missed its lab check. On sharp joins of 27 pairs of elemental metals, the main method differed from the resistances measured in cold, mostly sputtered multilayers by a factor of 1.8 on average, with 16 too high, and several off by over threefold. A magnet counted by a quarter of the sum of its two spins' resistances. Without the 4 pairs that mix most in those samples the mean factor was 1.6. Where two pairs' measurements differ by over 75%, it ordered them rightly 83% of the time. Through a layer of h-BN it was many orders of magnitude under the one measurement, whose transferred sheet may not have been in clean contact. We found no usable measurement for a conducting liner, a residue or a compound's join. As a second code, SIESTA with TBtrans repeated 88 of our smaller junctions in PBEsol, on the same structures and by the same formula. Of those, 53 had a liner or residue, and 81 were drawn at random. It gave no result on 2 more. It hadn't finished 2 more. Our DFT code's whole resistance differed from SIESTA's by a median 1.9%, and by at most 17%.", "adhesion": "Works of adhesion missed our lab check, on 12 similar pairs, nearly all with Cu. Clean cells at 0 K differed from the measurements, most of which were made hot, by 99% of their size on average (10 too high).", "our_tests_of_these_stacks": "In 12 stacks, longer leads with refined k-points moved the resistance by under 4%, but by 9% through graphene. In eight, denser k-points moved the work by under 1%. The structure is far less sure. Nearly tied forms have differed twofold in resistance. In ten such joins a repeat of 1.6 to 2 times the area, with nearly the same amount, changed the resistance by a median 11% and by up to 33%. It changed the work by a median 11% and by up to 43%, except that the weakest join's doubled. Those changes include any misses of the searches. In 12 drawn at random, a search of twice the effort from another seed ended over 0.01 J/m² lower twice and higher twice, by up to 0.09 J/m² (about 4% of a typical work). ", "limits": "A join with foreign atoms is in the lowest form that was found with the conductors' faces free to rearrange, and not as a process would leave it. Leads of one conductor are aligned or twinned, so their clean join has no ordinary grain boundary and little or no resistance, whereas two conductors' has its own. The repeat is too small for wide islands. Semilocal functionals can make an oxide or a halide conduct too well."}, "layers_in_r²SCAN": {"lower Rh": {"crystal": "fcc", "surface_cells": 9, "principal_strains_in_the_plane_percent": [0.0, 0.0], "strain_along_the_normal_percent": 0.0}, "B": {"atoms": {"B": 7}, "atoms_per_nm2": 12.4, "range_of_their_heights_A": 0.0}, "upper Rh": {"crystal": "fcc", "surface_cells": 9, "principal_strains_in_the_plane_percent": [0.0, 0.0], "strain_along_the_normal_percent": 0.0, "least_angle_between_its_closest_rows_and_those_of_the_crystal_below_deg": 0, "orientation": "the lower lead's, turned by 180° about the normal"}, "the_conductor's_atoms_at_the_join_beyond_two_perfect_faces": 0}, "resistance": {"by_method": {"r²SCAN": {"specific_resistance_fOhm_m2": 0.739, "conductance_per_fOhm_m2": 0.8339, "perfect_crystal's_ballistic_conductance_per_fOhm_m2": 2.17, "percent_of_channels_reflected": 61.6, "change_in_the_resistance_on_every_other_k_point_percent": -2.9}, "PBEsol": {"specific_resistance_fOhm_m2": 0.688, "conductance_per_fOhm_m2": 0.8703, "perfect_crystal's_ballistic_conductance_per_fOhm_m2": 2.17, "percent_of_channels_reflected": 59.8, "change_in_the_resistance_on_every_other_k_point_percent": 0.0}, "LAK": {"specific_resistance_fOhm_m2": 0.787, "conductance_per_fOhm_m2": 0.8075, "perfect_crystal's_ballistic_conductance_per_fOhm_m2": 2.22, "percent_of_channels_reflected": 63.6, "change_in_the_resistance_on_every_other_k_point_percent": -2.1}}, "range_across_methods_as_percent_of_their_mean": 13.5, "what_it_adds_to_a_via_of_10_by_10_nm_in_r²SCAN_ohm": 7.39}, "adhesion": {"the weakest cut": {"work_of_separation_J_m2": {"r²SCAN": 4.04, "PBEsol": 4.45, "RPBE": 3.25}, "B_atoms_on_each_half": {"lower": 7, "upper": 0}, "outer_layers_of_each_relaxed_half_ending_at_its_face": {"lower": "9 Rh / 7 B / 9 Rh", "upper": "9 Rh / 9 Rh"}, "work_functions_of_the_parted_faces_in_r²SCAN_eV": {"lower half": 4.83, "upper half": 5.12}}}, "other_low_forms": [{"r²SCAN_energy_over_the_given_form_J_m2": 0.019, "r²SCAN_specific_resistance_fOhm_m2": 0.725}, {"upper_lead's_orientation": "turned by 180° about the normal from the given form's", "r²SCAN_energy_over_the_given_form_J_m2": 0.035, "r²SCAN_specific_resistance_fOhm_m2": 0.685}], "with_copper_for_comparison": {"Cu(111) | about 12 B atoms per nm² | Cu(111)": {"specific_resistance_fOhm_m2": {"r²SCAN": 0.468, "PBEsol": 0.457, "LAK": 0.488}, "work_of_separation_J_m2": {"r²SCAN": 2.4, "PBEsol": 2.64, "RPBE": 1.69}}}, "bonds_and_charges_in_r²SCAN": {"B": {"its_atoms": {"B": {"atoms": 7, "mean_bader_charge_e": 0.3, "mean_hirshfeld_moment_muB": 0.0}}, "their_neighbours": {"B-B": {"shortest_A": 2.58}, "B-Rh": {"shortest_A": 2.09, "within_2.71_A": {"for_each_atom": 6.0, "mean_A": 2.12}}}, "the_leads'_atoms_that_it_touches_beyond_that_range": {"Rh": {"atoms": 18, "mean_bader_charge_e": -0.1, "mean_hirshfeld_moment_muB": -0.01}}}, "the leads' deeper relaxed planes": {"lower Rh": {"Rh": {"atoms": 18, "mean_bader_charge_e": -0.01, "mean_hirshfeld_moment_muB": -0.08}}, "upper Rh": {"Rh": {"atoms": 18, "mean_bader_charge_e": -0.01, "mean_hirshfeld_moment_muB": -0.08}}}, "net_bader_charge_e_per_nm2": {"B": 3.8}}, "notes": ["From the bottom up, the repeat's layers of atoms around the B are 9 Rh / 9 Rh / 7 B / 9 Rh / 9 Rh, with 2.3, 1.4, 1.4 and 2.3 Å between their mean heights. The plane there that the fewest bonds between the leads' atoms cross has 23% as many as in the lower crystal, counting a bond as fading from 2.77 to 3.09 Å.", "r²SCAN found moments of up to 0.5 μB in the stack, 0.5 μB in the lower half and 0.6 μB in the upper half, counting the slab's far faces. The other methods' single points lost them, so those moments may be an artefact of r²SCAN."], "structure": {"about": "The relaxed slab. Its first 18 atoms and its next 18 are perfect crystal, which the lower and the upper lead continue.", "cell_A": [[8.0623, 0.0, 0.0], [-4.0312, 6.9822, 0.0], [0.0, 0.0, 34.0]], "atoms_A": [["Rh", 2.687, 3.103, 8.694], ["Rh", 1.344, 5.431, 8.694], ["Rh", 4.031, 0.776, 8.694], ["Rh", 5.375, 3.103, 8.694], ["Rh", 4.031, 5.431, 8.694], ["Rh", 6.719, 0.776, 8.694], ["Rh", 0.0, 3.103, 8.694], ["Rh", -1.344, 5.431, 8.694], ["Rh", 1.344, 0.776, 8.694], ["Rh", 1.344, 3.879, 6.5], ["Rh", 0.0, 6.206, 6.5], ["Rh", 2.687, 1.552, 6.5], ["Rh", 4.031, 3.879, 6.5], ["Rh", 2.687, 6.206, 6.5], ["Rh", 5.375, 1.552, 6.5], ["Rh", -1.344, 3.879, 6.5], ["Rh", -2.687, 6.206, 6.5], ["Rh", 0.0, 1.552, 6.5], ["Rh", 2.688, 3.103, 24.828], ["Rh", 4.031, 0.776, 24.828], ["Rh", 1.344, 5.431, 24.828], ["Rh", 0.0, 3.103, 24.828], ["Rh", 1.344, 0.776, 24.828], ["Rh", -1.344, 5.431, 24.828], ["Rh", 5.375, 3.103, 24.828], ["Rh", 6.719, 0.776, 24.828], ["Rh", 4.031, 5.431, 24.828], ["Rh", 1.344, 3.879, 27.022], ["Rh", 2.688, 1.552, 27.022], ["Rh", 0.0, 6.206, 27.022], ["Rh", -1.344, 3.879, 27.022], ["Rh", 0.0, 1.552, 27.022], ["Rh", -2.687, 6.206, 27.022], ["Rh", 4.031, 3.879, 27.022], ["Rh", 5.375, 1.552, 27.022], ["Rh", 2.688, 6.206, 27.022], ["Rh", 6.704, 0.784, 15.319], ["Rh", 5.357, 3.092, 15.324], ["Rh", 4.031, 5.412, 15.319], ["Rh", 1.359, 0.784, 15.319], ["Rh", 0.0, 3.092, 15.332], ["Rh", -1.352, 5.435, 15.332], ["Rh", 4.031, 0.795, 15.323], ["Rh", 2.705, 3.092, 15.324], ["Rh", 1.353, 5.435, 15.332], ["Rh", 5.378, 1.55, 13.061], ["Rh", 4.031, 3.884, 13.061], ["Rh", 2.691, 6.209, 13.051], ["Rh", 0.0, 1.548, 13.05], ["Rh", -1.336, 3.884, 13.038], ["Rh", -2.691, 6.209, 13.051], ["Rh", 2.684, 1.55, 13.061], ["Rh", 1.336, 3.884, 13.038], ["Rh", 0.0, 6.197, 13.038], ["Rh", 4.031, 2.327, 10.86], ["Rh", 2.689, 4.654, 10.866], ["Rh", 5.375, 0.001, 10.866], ["Rh", -1.345, 2.325, 10.866], ["Rh", -2.689, 4.654, 10.866], ["Rh", 0.0, -0.001, 10.858], ["Rh", 1.345, 2.325, 10.866], ["Rh", 0.0, 4.654, 10.849], ["Rh", 2.687, 0.001, 10.866], ["Rh", 6.704, 0.784, 18.203], ["Rh", 4.031, 5.412, 18.203], ["Rh", 5.357, 3.092, 18.199], ["Rh", 4.031, 0.795, 18.199], ["Rh", 1.352, 5.435, 18.19], ["Rh", 2.705, 3.092, 18.199], ["Rh", 1.359, 0.784, 18.203], ["Rh", -1.353, 5.435, 18.19], ["Rh", 0.0, 3.092, 18.19], ["Rh", 5.378, 1.55, 20.462], ["Rh", 2.691, 6.209, 20.471], ["Rh", 4.031, 3.884, 20.462], ["Rh", 2.684, 1.55, 20.462], ["Rh", 0.0, 6.197, 20.484], ["Rh", 1.336, 3.884, 20.484], ["Rh", 0.0, 1.548, 20.472], ["Rh", -2.691, 6.209, 20.471], ["Rh", -1.336, 3.884, 20.484], ["Rh", 4.031, 2.327, 22.663], ["Rh", 5.375, 0.001, 22.657], ["Rh", 2.689, 4.654, 22.657], ["Rh", 1.345, 2.325, 22.656], ["Rh", 2.687, 0.001, 22.656], ["Rh", 0.0, 4.654, 22.673], ["Rh", -1.345, 2.325, 22.656], ["Rh", 0.0, 0.0, 22.665], ["Rh", -2.689, 4.654, 22.657], ["B", 2.739, 6.236, 16.761], ["B", -1.392, 3.85, 16.761], ["B", -2.739, 6.236, 16.761], ["B", 1.392, 3.85, 16.761], ["B", 0.0, 1.491, 16.761], ["B", 0.0, 6.262, 16.761], ["B", 4.031, 2.326, 16.761]]}, "run_times": ["r²SCAN relaxation of a bulk crystal, in our DFT code (1 atoms): 4 s on 8 vCPUs (AMD EPYC).", "r²SCAN relaxation of the bulk crystals on their common plane lattice, in our DFT code (1 atoms): 7 s on 8 vCPUs (AMD EPYC).", "search for the stack's forms with the learned potentials PET-MAD-XS and PET-MAD, 4 runs (97 atoms): 653 to 1,687 s each on 16 vCPUs (AMD EPYC, Intel Xeon).", "r²SCAN relaxation of the stack, in our DFT code, 14 runs (95 to 97 atoms): 223 to 1,902 s each on 16 vCPUs (AMD EPYC, Intel Xeon).", "r²SCAN single point of a strained bulk crystal, in our DFT code (1 atoms): 16 s on 8 vCPUs (AMD EPYC).", "r²SCAN single point, in our DFT code, 6 runs (36 to 97 atoms): 601 to 5,765 s each on 16 vCPUs (AMD EPYC, Intel Xeon).", "search for the weakest cut with the learned potentials PET-MAD-XS and PET-MAD, 4 runs (97 atoms): 195 to 304 s each on 16 vCPUs (AMD EPYC, Intel Xeon).", "r²SCAN relaxation of one of the parted halves, in our DFT code, 17 runs (36 to 61 atoms): 72 to 303 s each on 16 vCPUs (AMD EPYC 9755, Intel Xeon, Intel Xeon 6975P-C).", "PBEsol relaxation of a bulk crystal, in our DFT code (1 atoms): 9 s on 8 vCPUs (AMD EPYC).", "PBEsol single point, in our DFT code, 2 runs (36 to 61 atoms): 266 to 444 s each on 16 vCPUs (Intel Xeon).", "RPBE relaxation of a bulk crystal, in our DFT code (1 atoms): 6 s on 8 vCPUs (AMD EPYC).", "RPBE single point, in our DFT code, 2 runs (36 to 61 atoms): 229 to 322 s each on 16 vCPUs (AMD EPYC).", "PBEsol single point, in our DFT code (97 atoms): 20 s on one H100.", "RPBE single point, in our DFT code (97 atoms): 31 s on one H100.", "r²SCAN transmission in our DFT code, 3 runs (187 atoms): 51 to 87 s each on one H100.", "PBEsol transmission in our DFT code (187 atoms): 49 s on one H100.", "LAK transmission in our DFT code (187 atoms): 60 s on one H100."]}